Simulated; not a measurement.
{"formula": "Ti2Co3Ni", "space_group": "R-3m", "property": "plasma frequency and Fermi velocity", "method": {"name": "r²SCAN", "program": "The DFT code and BoltzTraP2 26.3.1", "known_error": "In our tests on 28 metals, its plasma frequencies missed the measured ones by 13% in the median and were mostly too high, most of all in the magnets Fe and FeSn, at 1.7 and 2.6 times the measured."}, "notes": ["BoltzTraP2 interpolated the bands from 781 irreducible k-points. The sums over the Fermi surface are at 300 K, without spin–orbit coupling. The plasma frequency is Drude's, unscreened. All electrons are taken to have one mean free path λ, which isn't calculated. Correlations that make electrons heavier are left out.", "These are the figures of the magnetic order that is given, and can change much with that order.", "The remaining notes are on the crystal's structure and ground state.", "r²SCAN puts the magnetic metals Cr, Fe and Co too low in energy beside many of their compounds, so one that has been made can seem unstable, most of all where that element is among its competing phases.", "r²SCAN can give a metal moments that are too large, or that the real one lacks, and can choose the wrong order."], "structure": {"cell": {"a": 4.66, "c": 11.93}, "sites": [["Ti", "6c", 0, 0, 0.3791], ["Co", "9d", 0.5, 0, 0.5], ["Ni", "3a", 0, 0, 0]], "relaxed_in": "r²SCAN", "starting_structure": "a calculated one from the Alexandria database"}, "values": {"plasma_frequency_eV": 3.57, "rms_fermi_velocity_1e5_m_per_s": 2.66, "resistivity_times_mean_free_path_1e-16_ohm_m2": 11.5, "lowest_plasma_frequency_eV": 3.54, "highest_plasma_frequency_eV": 3.63, "resistivity_times_mean_free_path_along_best_axis_1e-16_ohm_m2": 11.0, "resistivity_times_mean_free_path_along_worst_axis_1e-16_ohm_m2": 11.8, "spin_polarisation_of_current_percent": 28}, "ground_state": {"method": "r²SCAN", "program": "dft", "energy_above_hull_meV_per_atom": 72, "magnetic_order": "ferrimagnetic"}, "notes_on_the_results": {"notes": ["The plasma frequency is 3.54 eV in the ab plane and 3.63 along c, with a root mean square of 3.57.", "The resistivity times λ is 11.8 × 10⁻¹⁶ Ω m² in the ab plane and 11.0 along c, with a harmonic mean of 11.5.", "The mean plasma frequency is 2.86 eV for the majority spin and 2.14 eV for the minority spin, which add in squares. In these sums the two spins have 0.27 and 0.58 states per eV and atom, with root-mean-square velocities of 3.78 and 1.93 × 10⁵ m/s. With one relaxation time, the current's spin polarisation is 28%, in favour of the majority spin."]}, "run_times": {"this_property": ["r²SCAN single point with band energies, 6 runs (6 atoms, 11×11×11 k-mesh, spin-polarised): from 13 s (bands at 320 k-points) to 32 s (bands at 390 k-points) on 16 vCPUs, summing to 1.9 min.", "BoltzTraP2, band interpolation and Boltzmann transport, 3 runs (6 atoms, 12 bands): from 9 s (111 irreducible k-points) to 14 s (781 irreducible k-points) on 4 vCPUs (AMD EPYC), summing to 33 s.", "Together these used 33 vCPU-minutes."]}}